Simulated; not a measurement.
{"formula": "Sc2Mg2IrIn6", "space_group": "P4/mmm", "property": "plasma frequency and Fermi velocity", "method": {"name": "r²SCAN", "program": "The DFT code and BoltzTraP2 26.3.1", "known_error": "In our tests on 28 metals, its plasma frequencies missed the measured ones by 13% in the median and were mostly too high, most of all in the magnets Fe and FeSn, at 1.7 and 2.6 times the measured."}, "notes": ["BoltzTraP2 interpolated the bands from 225 irreducible k-points. The sums over the Fermi surface are at 300 K, without spin–orbit coupling. The plasma frequency is Drude's, unscreened. All electrons are taken to have one mean free path λ, which isn't calculated. Correlations that make electrons heavier are left out."], "structure": {"cell": {"a": 4.551, "c": 11.537}, "sites": [["Sc", "2g", 0, 0, 0.3088], ["Mg", "2h", 0.5, 0.5, 0.3179], ["Ir", "1a", 0, 0, 0], ["In", "2e", 0, 0.5, 0.5], ["In", "4i", 0, 0.5, 0.1319]], "relaxed_in": "r²SCAN", "starting_structure": "a calculated one, made by putting other elements into a structure from the Materials Project or the Crystallography Open Database and relaxing it with the learned potential PET-OMat"}, "values": {"plasma_frequency_eV": 4.07, "rms_fermi_velocity_1e5_m_per_s": 6.47, "resistivity_times_mean_free_path_1e-16_ohm_m2": 19.7, "lowest_plasma_frequency_eV": 2.8, "highest_plasma_frequency_eV": 4.58, "resistivity_times_mean_free_path_along_best_axis_1e-16_ohm_m2": 15.5, "resistivity_times_mean_free_path_along_worst_axis_1e-16_ohm_m2": 41.8}, "ground_state": {"method": "r²SCAN", "program": "dft", "energy_above_hull_meV_per_atom": 18, "magnetic_order": "none"}, "notes_on_the_results": {"notes": ["The plasma frequency is 4.58 eV in the ab plane and 2.80 along c, with a root mean square of 4.07. On their own k-mesh, these sums have 0.33 states per eV and atom at the Fermi level.", "The resistivity times λ is 15.5 × 10⁻¹⁶ Ω m² in the ab plane and 41.8 along c, with a harmonic mean of 19.7."]}, "run_times": {"this_property": ["r²SCAN single point with band energies (11 atoms, 196 k-points, bands at 40 k-points): 18 s on 4 vCPUs (AMD EPYC).", "r²SCAN single point with band energies, 4 runs (11 atoms, 196 k-points): from 8 s (bands at 93 k-points) to 22 s (bands at 320 k-points) on 16 vCPUs (AMD EPYC), summing to 63 s.", "BoltzTraP2, band interpolation and Boltzmann transport, 3 runs (11 atoms, 7 bands): from 5 s (93 irreducible k-points) to 6 s (40 irreducible k-points) on 4 vCPUs (AMD EPYC), summing to 16 s.", "Together these used 19 vCPU-minutes."]}}